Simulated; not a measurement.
{"formula": "SrLaFeO4", "space_group": "I4mm", "property": "orbital make-up of the electronic states", "method": {"name": "r²SCAN+U (U = 2.5 eV on Fe), with Löwdin's projections of the states", "program": "our DFT code", "known_error": "In our tests on eleven compounds of Cr to Ni, VASP's U, which acts on other orbitals than our DFT code's, gave the d states 1 to 9 points more of the valence edge, in one made the lowest empty state another band's, and moved the d states' centre up by up to 0.4 eV and the anion's p down by up to 0.6 in the five where those were compared, while another choice of orbitals often changes a share by 10 to 60% of itself."}, "notes": ["Our DFT code projects the states on free atoms' orbitals, made orthogonal by Löwdin's method, and our own script averages over energy, so counts and shares are approximate.", "A shell's centre is the mean energy of the middle 80% of its filled states, over all its element's atoms, and its marks are the means around their 10% and 90% points. Its count includes its share of the bonds, so a formally empty shell has one too.", "What a shell has below the lowest energy that is counted, as in the 2s bands of N, O and F, is left out, so its count can be short.", "Energies are from the valence-band top, and states are counted down to −12 eV. A shell may have gaps between its marks, so its centre is a mean and needn't be a level. Weight in a distant band can pull a mark far out, and the centre too.", "The U lowers the filled states of the shell that it acts on and raises the empty ones, so these figures depend on its size.", "The shares of the highest filled and the lowest empty state are means over any states that are degenerate with them. Those within 0.3 eV can differ, since a flatter band nearby can outweigh that state.", "The rest of the states lies in shells that aren't named, such as most elements' outer s, or in no orbital, as between the atoms. Most metals' empty p shells aren't projected on, so their neighbours' counts and shares take in part of that weight.", "The empty d shell of Sr is projected on for the shares, and not for the counts.", "The d shells of Sr and La are wide enough to take in part of the neighbours' states, so their weight in the filled states can be too high.", "The f shell of La is empty in the free atom, so its count is mixed in from other states, and its weight in the filled states depends much on the projection.", "r²SCAN puts the empty f levels of La too low, so their share of the lowest empty states can be too high.", "The remaining notes are on the crystal's structure and ground state.", "In our tests on oxides, the gap in r²SCAN with a U missed measured ones by 0.5 eV on average, and was about as often too wide as too narrow.", "r²SCAN+U can choose the wrong magnetic order, or give one to a crystal that really has none."], "structure": {"cell": {"a": 3.885, "c": 12.613}, "sites": [["Sr", "2a", 0, 0, 0], ["La", "2a", 0, 0, 0.2836], ["Fe", "2a", 0, 0, 0.6361], ["O", "2a", 0, 0, 0.4713], ["O", "2a", 0, 0, 0.8092], ["O", "4b", 0, 0.5, 0.1477]], "relaxed_in": "r²SCAN+U (U = 2.5 eV on Fe)", "starting_structure": "a calculated one from the Materials Project"}, "values": {"filled_shells": {"La 5d": {"electrons_per_atom": 1.2, "centre_eV": -2.75, "lower_mark_eV": -4.7, "upper_mark_eV": -1.6}, "La 4f": {"electrons_per_atom": 0.2, "centre_eV": -2.0, "lower_mark_eV": -4.0, "upper_mark_eV": -1.1}, "Fe 3d": {"electrons_per_atom": 5.7, "centre_eV": -5.52, "lower_mark_eV": -6.8, "upper_mark_eV": -1.5}, "O 2p": {"electrons_per_atom": 5.1, "centre_eV": -2.37, "lower_mark_eV": -4.9, "upper_mark_eV": -1.0}}, "shares_within_0.3_eV_of_the_valence_band_top_percent": {"O 2p": 73, "Fe 3d": 22, "La 5d": 1, "Sr 4d": 1, "the rest": 4}, "shares_within_0.3_eV_of_the_conduction_band_bottom_percent": {"Fe 3d": 85, "O 2p": 8, "La 5d": 3, "La 4f": 2, "Sr 4d": 1, "the rest": 1}, "shares_of_the_highest_filled_state_percent": {"O 2p": 74, "Fe 3d": 22, "the rest": 3}, "shares_of_the_lowest_empty_state_percent": {"Fe 3d": 78, "La 5d": 7, "O 2p": 7, "Sr 4d": 4, "La 4f": 3, "the rest": 1}}, "ground_state": {"method": "r²SCAN+U", "program": "our DFT code", "energy_above_hull_meV_per_atom": 11, "magnetic_order": "antiferromagnetic"}, "notes_on_the_results": {"notes": ["The remaining notes are on the crystal's structure and ground state.", "The crystal lies 11 meV per atom above another structure of this formula, one from our own calculations in space group P4/nmm."]}, "run_times": {"this_property": ["Our DFT code, r²SCAN+U single point with density of states, 2 runs (14 atoms, 5×5×5 k-mesh, 1,210-point k-mesh for the density of states, spin-polarised): 80 to 88 s each on 16 vCPUs (AMD EPYC).", "Of these, the runs added for the analysis of the shells (methods run: r²SCAN+U) used 21 vCPU-minutes.", "Of these, the runs added for the analysis of the band edges (methods run: r²SCAN+U) used 23 vCPU-minutes.", "A calculation may also rest on runs that weren't added for it."]}}